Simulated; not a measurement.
{"formula": "BaCaCuO3", "space_group": "C2/m", "property": "surface energy and band edges", "of": {"face": "(1 0 0)", "termination": "BaCaO2, with Cu2O2 at 1.89 Å beneath it as cut"}, "method": {"name": "r²SCAN on a slab, with HSE06 for the band edges that are marked so", "program": "dft", "known_error": "Magnets with a gap are untested, and on ten faces of other crystals ionisation energies were on average 0.8 eV too low in r²SCAN and 0.4 eV off in HSE06, and up to 1.7 and 1.1 too low."}, "notes": ["The slab was started in the crystal's magnetic order, and no other was tried at the face.", "The moments are sizes, for each element's outermost atoms, however deep those lie. Each is within a sphere whose radius is about 0.4 of its atom's shortest bond, so a change in that bond at the face changes the value by that alone.", "The cut breaks 7.2 Ba–O (2.55 Å) and 7.2 Ca–O (2.42 Å) bonds per nm², for the two new faces together.", "The slab's atoms weren't shaken in DFT, so any distortion that orders the orbitals at the face may have been missed. In our tests with a U on six faces whose ions have a choice of orbitals, shaking lowered two surface energies, by 12 and 23%.", "The slab is bare and stoichiometric. A learned potential (PET-OMat) chose its cut and starting positions, from which r²SCAN relaxed it, with its middle held. A reconstruction may have been missed.", "The remaining notes are on the crystal's structure and ground state.", "r²SCAN can choose the wrong magnetic order, or give one to a crystal that really has none."], "caution": "The crystal's structure or ground state is in some doubt; see the notes after the results.", "structure": {"cell": {"a": 12.998, "b": 3.91, "c": 7.148, "beta": 105.47}, "sites": [["Ba", "4i", 0.1447, 0, 0.0771], ["Ca", "4i", 0.1484, 0, 0.5685], ["Cu", "4i", 0.498, 0, 0.7137], ["O", "4i", 0.001, 0, 0.2859], ["O", "4i", 0.3418, 0, 0.6483], ["O", "4i", 0.3481, 0, 0.2024]], "relaxed_in": "r²SCAN", "starting_structure": "a calculated one from the Alexandria database", "slab": {"atoms": 72, "thickness_A": 18.8, "surface_cell": {"a": 7.15, "b": 7.82, "gamma": 90.0}}}, "values": {"surface_energy_J_per_m2": 0.61, "ionisation_energy_eV": 2.46, "electron_affinity_eV": 1.37, "ionisation_energy_hse06_eV": 3.6, "electron_affinity_hse06_eV": 0.98, "gap_at_face_eV": 1.09, "tensile_surface_stress_averaged_over_directions_N_per_m": 2.2, "outer_atoms_move_out_from_slab_middle_A": {"Ba": 0.17, "Ca": -0.12, "O": -0.01}, "moment_within_spheres_of_topmost_atoms_μB": {"Cu": 0.42}, "their_moment_within_spheres_in_the_crystal_μB": {"Cu": 0.45}}, "ground_state": {"method": "r²SCAN", "program": "dft", "energy_above_hull_meV_per_atom": 39, "magnetic_order": "antiferromagnetic"}, "notes_on_the_results": {"notes": ["The remaining notes are on the crystal's structure and ground state.", "Without a U, the gap in r²SCAN of a compound with moments on an open d shell can be several times too narrow."]}, "run_times": {"this_property": ["The learned potential PET-OMat, first guess at the structure, which DFT may not use (24 atoms): 10 s on 4 vCPUs (AMD EPYC).", "The learned potential PET-OMat, screening and relaxations of candidate slabs, 4 runs: from 67 s (at most 96 atoms, 1 face) to 5.8 min (at most 96 atoms, 12 faces) on 16 vCPUs (AMD EPYC), summing to 10 min.", "r²SCAN relaxation in a fixed cell, 8 runs (spin-polarised, cell with vacuum): from 22 s (48 atoms, 9 k-points, 6 steps) to 13 min (144 atoms, 6 k-points, 5 steps) on 16 vCPUs, summing to 27 min.", "r²SCAN single point, 15 runs (spin-polarised): from 8 s (24 atoms, 36 k-points) to 4.8 min (144 atoms, 12 k-points, cell with vacuum) on 16 vCPUs, summing to 22 min.", "r²SCAN single point with band energies, 5 runs (spin-polarised): from 6 s (24 atoms, 18 k-points, bands at 1 k-point) to 9.4 min (144 atoms, 12 k-points, bands at 17 k-points, cell with vacuum) on 16 vCPUs (AMD EPYC), summing to 20 min.", "HSE06 single point with band energies (24 atoms, 18 k-points, bands at 6 k-points, spin-polarised): 67 s on 16 vCPUs (Intel Xeon).", "HSE06 single point, 4 runs (spin-polarised, cell with vacuum): from 1.7 min (48 atoms, 4 k-points) to 25 min (96 atoms, 4 k-points) on 16 vCPUs, summing to 49 min.", "Together these used 35 vCPU-hours.", "These runs were for 4 cuts of its faces together."]}}